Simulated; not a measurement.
{"formula": "EuBiW2O9", "space_group": "Pnma", "property": "refractive index and optical absorption", "method": {"name": "r²SCAN by independent particles, moved to HSE06's gap, without excitons, local fields, phonons or spin–orbit coupling", "program": "dft", "known_error": "We have no test on magnets, and in our tests on 54 other crystals with direct gaps over 1.2 eV, it missed the refractive index measured below the gap by 3% on average."}, "notes": ["Spin–orbit coupling, which is left out, splits a partly filled f shell, and may change the gap and this spectrum markedly.", "The onsets share the error of HSE06's gap. We have no test on trivalent europium, whose empty 4f level may set the gap, and in our tests on three chalcogenides of divalent europium, whose gaps start from 4f levels, HSE06 was 1 to 1.5 eV narrower than the measured gap.", "Coordinates of k are in the reciprocal axes of the conventional cell.", "The remaining notes are on the crystal's structure and ground state.", "r²SCAN puts Eu's filled 4f levels too high, which narrows the gap of a compound of divalent Eu or closes it, and its volume can be 5% too small. It also binds trivalent Eu too weakly, by about 0.6 eV for each Eu atom beyond its usual error, in our test against measurement.", "Beside the open 4f shell of trivalent Ce, Eu or Yb, the gap in r²SCAN usually opens at the 4f levels, and was 4 to 8 times too narrow in our tests on five oxides.", "r²SCAN can choose the wrong magnetic order, or give one to a crystal that really has none."], "caution": "Some of these results are doubtful; see the notes after them.", "values": {"refractive_index_at_long_wavelengths": 2.06, "electronic_permittivity": 4.23, "refractive_index_at_589_nm": 2.11, "refractive_index_at_589_nm_by_polarisation": {"along a": 2.08, "along b": 2.16, "along c": 2.08}, "birefringence_at_long_wavelengths": 0.078, "birefringence_at_589_nm": 0.086, "abbe_number": 24, "onset_of_direct_absorption_at_1_per_μm_eV": 2.84, "onset_above_band_gap_eV": 0.05, "onset_of_direct_absorption_at_10_per_μm_eV": 6.46, "direct_absorption_at_589_nm_per_μm": 0, "efficiency_of_an_ideal_solar_cell_0.5_μm_thick_by_direct_absorption_percent": 5.6}, "structure": {"cell": {"a": 32.385, "b": 5.664, "c": 3.994}, "sites": [["Eu", "4c", 0.1671, 0.25, 0.2326], ["Bi", "4c", 0.0274, 0.25, 0.8008], ["W", "4c", 0.2942, 0.25, 0.2965], ["W", "4c", 0.4217, 0.25, 0.7946], ["O", "4c", 0.2404, 0.25, 0.2243], ["O", "4c", 0.298, 0.25, 0.7424], ["O", "4c", 0.4275, 0.25, 0.2406], ["O", "8d", 0.0284, 0.5225, 0.234], ["O", "8d", 0.1117, 0.5036, 0.2334], ["O", "8d", 0.1784, 0.0243, 0.729]], "relaxed_in": "r²SCAN", "starting_structure": "a measured one from the Crystallography Open Database"}, "ground_state": {"method": "r²SCAN", "program": "dft", "energy_above_hull_meV_per_atom": 0, "magnetic_order": "ferromagnetic", "kind_of_order_is_decided_in_this_method": false}, "notes_on_the_results": {"notes": ["Every transition is moved up by 2.38 eV, which makes the least direct gap 2.79 eV, as in HSE06. That is also its band gap, to within 0.02 eV.", "The transition across r²SCAN's least direct gap, at a point near k = (0.17, 0.3, 0), is forbidden or nearly so: its Kane energy 2|p|²/m is under 0.01 eV. No transition at that point up to 3.0 eV higher has a mean Kane energy of 1 eV.", "Some polarisation reaches 1 per μm at 2.81 eV, and at 3.09 eV all of them do, a spread of 0.28 eV. By axis, it is first reached at 2.81 eV along a, 2.83 eV along b and 3.06 eV along c. In between, the strongest absorption falls back to 1.2 per μm, at 2.99 eV.", "Up to 10 eV, the mean ε₂, smoothed by 0.1 eV, has peaks of 0.58 at 4.2 eV and 8.2 at 7.8 eV.", "Sunlight (AM1.5G) offers 3.2 mA/cm² above the band gap of 2.78 eV, of which a film 500 nm thick on a mirror, with no reflection at its front, absorbs 2.5. With only the radiative loss of a perfect absorber with that gap, a film's efficiency would be 5.6%. That is as uncertain as the absorption near the edge.", "The shift exceeds the gap that it corrects, so the strength of the absorption near the edge is uncertain. Where that absorption is strong, the index is uncertain too, even at long wavelengths. In a magnet one shift for all transitions is crude, and those within an ion's own shell, which colour many such crystals, are missing. With Bi, spin–orbit coupling could lower the edge by anything from almost nothing to about 1.2 eV, and no value from this spectrum is corrected for that. If p, d or f levels of Bi and W form a band edge, spin–orbit coupling mixes them, which can brighten a weak or forbidden transition, though not one that parity forbids, and can shrink the spread between polarisations. r²SCAN misplaces the f levels of Eu, so the transitions from or to them are unreliable.", "The remaining notes are on the crystal's structure and ground state.", "Its Eu has a moment of about 6 μB, which marks it as trivalent, or nearly so. The real trivalent ion has no moment in its ground state, since its orbital moment, which is left out here, cancels its spin. r²SCAN also puts its one empty majority-spin 4f level at or just above the Fermi level, which closes any real gap or makes it far too narrow.", "The magnetic order is undecided, since the lowest states are too close to rank with confidence.", "The ground state's band edges weren't searched for again with spin–orbit coupling, so its gap with that may be too wide."]}, "run_times": {"this_property": ["HSE06 single point with band energies (52 atoms, 15 k-points, bands at 3 k-points, spin-polarised): 2.3 min on 32 vCPUs (AMD EPYC).", "r²SCAN single point with independent-particle optics, 2 runs (52 atoms, 60 k-points, spin-polarised): 3.0 min (1 k-point for the optics, 148 empty bands) and 38 min (244 empty bands, k·p interpolation between the k-points) on 16 vCPUs (AMD EPYC).", "Together these used 12 vCPU-hours."]}}